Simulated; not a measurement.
{"formula": "SrPtIn2", "space_group": "Cmcm", "property": "thermal expansion", "method": {"name": "the quasi-harmonic approximation to first order (Grüneisen's relation), by finite displacements in r²SCAN", "program": "The DFT code for the forces and stresses, with our own scripts for the phonons and their sums", "known_error": "In our test of r²SCAN on 24 metals, mostly elements, the mean coefficient near 300 K was typically 10% from the measured one, and nine in ten were within 27%, while along an axis r²SCAN and PBEsol differed by up to 7 × 10⁻⁶/K in seven metals, and by 17 in a layered one."}, "notes": ["The phonons are frozen waves at 2 special wavevectors, in supercells of up to 16 atoms, with the crystal pulled and pushed by up to 0.8%.", "The modes and the stiffness are kept as at 0 K, so above 300 K a real crystal's coefficient usually rises further than these do.", "The full quasi-harmonic approximation, which lets the crystal soften as it swells, is no surer than the first order. Here the full approximation takes each frequency as a straight line in the strain. In our test on seven cubic crystals, a fifth to a third of its rise over the first-order value came from that simplification.", "In our test, a finer set of wavevectors typically moved the Grüneisen parameter of a group of modes by under 0.1, but by up to 0.4, and its mean frequency by up to 6%.", "The listed modes are at the volume of 0 K, and their Grüneisen parameters are for pressure from all sides. A single mode's is less sure than a group's, above all at a low frequency.", "In a metal the axes are much less sure than their mean.", "Left out are defects, melting and other changes of phase, and any anharmonicity beyond the modes' shift with strain.", "A mean coefficient is over the directions, and at one temperature unless a range is named. The bulk moduli are Reuss's bound. Those at 0 and 300 K are the static lattice's at those temperatures' volumes, so they have only the softening that comes from swelling. The modes are grouped by frequency, and their Grüneisen parameters are weighted by heat capacity. Those, the thermal pressures and any compliances are at the volume of 0 K with zero-point motion, and the mean coefficient is the thermal pressure over three times the modulus there.", "Wavevectors q are in the reciprocal axes of the conventional cell. After ≡ comes the shortest equivalent one.", "The values leave out spin–orbit coupling."], "caution": "Some of these results are doubtful; see the notes after them.", "values": {"mean_linear_expansion_at_300_K_1e-6_per_K": 15.4, "expansion_by_axis_at_300_K_1e-6_per_K": {"a": 11.6, "b": 19.3, "c": 15.3}, "thermal_pressure_by_axis_at_300_K_MPa_per_K": {"a": 3.1, "b": 2.3, "c": 2.8}, "compliances_at_0_K_per_TPa": {"S11": 14.7, "S22": 18.5, "S33": 17.0, "S12": -4.85, "S13": -8.12, "S23": -3.12}, "mean_linear_expansion_by_temperature_1e-6_per_K": {"100 K": 13.1, "200 K": 15.0, "300 K": 15.4, "400 K": 15.6, "500 K": 15.7, "700 K": 15.8, "1000 K": null, "1300 K": null}, "mean_linear_expansion_from_300_to_1000_K_1e-6_per_K": null, "fully_quasi_harmonic_expansion_at_300_K_1e-6_per_K": 17.0, "electrons_part_of_expansion_1e-6_per_K": 0.1, "mean_gruneisen_parameter_at_300_K": 1.54, "mean_frequency_by_third_of_the_modes_cm-1": {"lowest": 65, "middle": 100, "highest": 140}, "gruneisen_parameter_by_third_of_the_modes": {"lowest": 1.6, "middle": 1.5, "highest": 1.5}, "part_of_mean_expansion_by_third_of_the_modes_1e-6_per_K": {"lowest": 5.3, "middle": 5.1, "highest": 4.9}, "thermal_pressure_at_300_K_MPa_per_K": 2.6, "zero_point_swelling_percent_of_volume": 0.34, "volume_at_300_K_Å3_per_atom": 24.93, "density_at_300_K_g_per_cm3": 8.53, "static_bulk_modulus_GPa": 56, "bulk_modulus_at_0_K_GPa": 55, "bulk_modulus_at_300_K_GPa": 52, "heat_capacity_at_constant_pressure_at_300_K_J_per_K_mol_atoms": 25.2, "specific_heat_at_300_K_J_per_g_K": 0.197, "electrons_part_of_heat_capacity_J_per_K_mol_atoms": 0.3, "calculated_wavevectors": [{"at": "q = (1, 0, 1/2) ≡ (0, 1, 1/2)", "percent_of_zone": 50.0, "modes_as_cm-1_and_gruneisen_parameter": [[53, 3.2], [53, 3.2], [57, 1.5], [57, 1.5], [59, 0.9], [59, 0.9], [81, 2.0], [81, 2.0], [83, 1.6], [83, 1.6], [101, 1.8], [101, 1.8], [108, 1.6], [108, 1.6], [112, 1.5], [112, 1.5], [117, 1.5], [117, 1.5], [134, 1.7], [134, 1.7], [138, 1.2], [138, 1.2], [162, 1.5], [162, 1.5]]}, {"at": "q = (1/2, 1/2, 1/2)", "percent_of_zone": 50.0, "modes_as_cm-1_and_gruneisen_parameter": [[57, 0.9], [57, 0.9], [66, 1.2], [66, 1.2], [68, 1.6], [68, 1.6], [77, 1.5], [77, 1.5], [87, 1.0], [87, 1.0], [94, 1.5], [94, 1.5], [98, 1.7], [98, 1.7], [114, 1.8], [114, 1.8], [130, 1.9], [130, 1.9], [136, 1.4], [136, 1.4], [150, 1.6], [150, 1.6], [156, 1.2], [156, 1.2]]}]}, "structure": {"cell": {"a": 4.492, "b": 11.007, "c": 7.953}, "sites": [["Sr", "4c", 0, 0.0606, 0.25], ["Pt", "4c", 0, 0.7796, 0.25], ["In", "8f", 0, 0.3469, 0.0542]], "relaxed_in": "r²SCAN", "starting_structure": "a calculated one from the Materials Project"}, "ground_state": {"method": "r²SCAN", "program": "dft", "energy_above_hull_meV_per_atom": 0, "magnetic_order": "none"}, "notes_on_the_results": {"notes": ["The wavevectors were chosen by the learned potentials PET-OMAD and PET-MAD, which give 15.5 and 16.8 × 10⁻⁶/K for the mean coefficient at 300 K, on structures that the potentials relaxed and DFT didn't. In our tests such a set typically missed a denser one's mean coefficient by 1%, and one time in ten by 4%, and an axis by three times as much.", "By 1000 K its length along an axis has changed by over 1.7%, beyond which this first-order theory isn't trusted. At face value, and if the crystal stays solid, its mean coefficients in 10⁻⁶/K are 15.9 at 1000 K, 16.0 at 1300 K and an average of 15.7 from 300 to 1000 K, none of which is counted as a result.", "No mode at these wavevectors has a negative Grüneisen parameter.", "In DFT the crystal has no imaginary mode at the wavevectors that were calculated for these numbers, near the volume that zero-point motion gives it. The electrons are smeared by 0.25 eV, which can hide an instability that comes from states near the Fermi level. The crystal is stable throughout the zone in the learned potentials PET-OMAD, PET-MAD and PET-OMat, on structures that the potentials relaxed and DFT didn't.", "A separate calculation of its harmonic spectrum, by frozen waves, found no imaginary mode at its own wavevectors."]}, "run_times": {"this_property": ["The learned potential PET-OMAD, relaxation, and quasi-harmonic phonons in supercells (8-atom unit cell): 2.1 min on 4 vCPUs (AMD EPYC).", "The learned potential PET-MAD, relaxation, and quasi-harmonic phonons in supercells (8-atom unit cell): 80 s on 4 vCPUs (AMD EPYC).", "The learned potential PET-OMat, relaxation, and quasi-harmonic phonons in supercells (8-atom unit cell): 2.2 min on 4 vCPUs (AMD EPYC).", "r²SCAN single point, 24 runs (8 atoms, 480 k-points): 16 to 36 s each on 4 vCPUs, summing to 11 min.", "r²SCAN single point, 60 runs (16 atoms): from 17 s (84 k-points) to 38 s (96 k-points) on 16 vCPUs, summing to 22 min.", "Together these used 7.1 vCPU-hours."]}}